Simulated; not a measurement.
{"material": "amorphous La₅₈Hf₄₂ oxynitride with 30% N", "nominal_atomic_percent": {"Hf": 16.89, "La": 23.32, "N": 17.94, "O": 41.85}, "how_its_cells_were_made": "The learned potential PET-MAD-S 1.6 cooled 6 melts of about 100 atoms (starting temperature 4400 to 4500 K) at 98 to 99 K/ps, with its pressure corrected to DFT's, to 45% of their starting temperature, and then to 300 K in a few ps. VASP, in r²SCAN+rVV10 without spin, then relaxed each glass's atoms and volume at 0 K. Springs kept the hot anions from pairing. So fast a quench leaves more disorder than a real glass has, and the composition may really crystallise or unmix.", "cell": "Number 6 of 6. One cell's values scatter about the glass's.", "atoms_in_the_cell": {"Hf": 17, "La": 22, "N": 18, "O": 40}, "structure": {"method": "A learned potential's quench, last relaxed in r²SCAN+rVV10 by our DFT code.", "cubic_cell_side_angstrom": 11.647, "positions_angstrom": {"Hf": [[3.37, 9.31, 2.83], [9.44, 4.89, 2.96], [11.4, 9.93, 9.02], [9.15, 8.44, 2.5], [6.17, 1.37, 6.35], [3.39, 0.53, 5.27], [3.29, 7.29, 5.06], [4.29, 4.06, 0.63], [2.97, 10.15, 11.36], [6.63, 9.99, 1.22], [8.56, 3.16, 5.73], [7.6, 6.09, 0.39], [8.63, 11.24, 7.4], [0.29, 4.98, 5.69], [10.83, 6.99, 11.36], [1.32, 4.61, 11.5], [8.95, 11.59, 11.4]], "La": [[6.02, 0.92, 10.28], [6.24, 6.11, 3.52], [2.04, 6.94, 8.39], [4.4, 7.38, 0.17], [3.13, 10.31, 8.05], [3.02, 3.35, 8.32], [10.7, 4.99, 8.69], [8.01, 8.79, 9.83], [3.35, 3.81, 4.46], [4.31, 0.72, 1.96], [11.61, 1.66, 6.86], [1.4, 1.39, 10.84], [7.01, 2.64, 2.25], [8.61, 11.53, 3.74], [0.08, 10.33, 1.47], [10.08, 3.03, 0.31], [0.44, 1.89, 3.09], [5.92, 5.49, 7.09], [0.24, 9.74, 5.44], [0.93, 6.74, 2.7], [6.03, 9.35, 5.41], [9.3, 7.02, 5.64]], "N": [[10.85, 5.76, 4.11], [9.83, 8.86, 4.36], [1.92, 8.64, 4.1], [4.59, 10.04, 1.06], [4.25, 2.24, 6.17], [10.21, 3.86, 6.7], [6.83, 8.01, 0.23], [1.97, 5.77, 4.8], [7.14, 10.69, 10.92], [6.89, 0.31, 2.01], [8.06, 4.66, 4.39], [5.67, 5.4, 0.18], [10.93, 8.11, 1.39], [4.51, 7.82, 3.47], [1.14, 9.13, 7.82], [0.81, 6.28, 10.34], [8.34, 6.58, 2.3], [2.9, 3.5, 10.74]], "O": [[4.2, 10.85, 3.91], [2.74, 5.44, 1.15], [0.87, 2.93, 1.11], [9.03, 6.19, 10.57], [4.79, 11.27, 6.52], [1.73, 11.6, 6.06], [7.37, 11.19, 5.74], [11.14, 5.29, 0.97], [10.7, 10.94, 7.3], [8.01, 9.34, 7.57], [5.25, 2.28, 0.45], [8.19, 1.73, 11.21], [11.57, 3.47, 10.23], [2.26, 8.71, 1.16], [7.08, 0.75, 8.12], [9.16, 10.26, 1.36], [11.25, 11.45, 3.55], [7.0, 3.27, 6.97], [8.3, 4.25, 1.14], [7.1, 1.89, 4.61], [4.68, 5.6, 5.26], [2.87, 1.59, 3.61], [7.28, 9.33, 3.12], [9.48, 11.01, 9.52], [1.25, 4.6, 7.65], [3.95, 8.3, 6.68], [3.71, 11.62, 10.16], [10.82, 0.69, 0.33], [4.88, 3.86, 2.64], [9.33, 1.21, 6.09], [6.9, 7.17, 5.69], [4.06, 5.49, 8.26], [2.19, 11.6, 1.1], [11.24, 6.56, 6.96], [1.51, 1.47, 8.53], [0.93, 3.04, 5.13], [9.79, 2.75, 2.84], [1.01, 10.52, 10.48], [3.44, 8.68, 10.0], [10.41, 8.46, 9.93]]}}, "density": {"method": "The volume that VASP's r²SCAN+rVV10 gave after the learned potential's quench.", "known_error": "It was 4% from the measured density (root mean square) in 45 oxide glasses and dense films.", "g_per_cm3": 7.34}, "thermal_conductivity": {"method": "Calculated by the harmonic theory of Allen and Feldman, in r²SCAN+rVV10 without spin, by our plane-wave PAW DFT code. That relaxed the cell's atoms again at its volume, to 0.003 eV/Å, and found its force constants by perturbation theory, at 500 eV and Γ. They were interpolated to 4×4×4 wavevectors, with the long-ranged forces of the Born charges. A mode's diffusivity sums its couplings to the others by the heat flux, and we gave that sum's delta function a Gaussian's standard deviation of 0.89 meV, which is four spacings of the lower half of the modes. The modes have Bose–Einstein statistics, and the structure is frozen at every temperature. Anharmonicity, the long free paths of sound waves, any electrons' heat and a film's interfaces are left out.", "known_error": "It usually reads low, and it failed its check on films. For about 55 bulk oxide glasses at room temperature, it gave a median 0.8 of the measured value, and 0.65 to 1.1 for eight in ten. About a quarter of those were measured as diffusivities, which we multiplied by our own heat capacities. For 19 oxide and nitride films the median was 0.8 too, but that range was 0.5 to 1.6, and it predicted the changes between one laboratory's films no better than assuming none. In–Zn and In–Ga–Zn oxides read 0.45 to 0.75, and no oxide of Hf or Zr could be checked. Other temperatures are nearly unchecked, and the cold values can be much lower still, as Si₃N₄'s was at 100 K.", "at_300_k_w_per_m_k": 0.693, "along_x_y_and_z_at_300_k_w_per_m_k": [0.695, 0.744, 0.639], "by_temperature_w_per_m_k": {"100 K": 0.393, "150 K": 0.513, "200 K": 0.596, "250 K": 0.653, "300 K": 0.693, "400 K": 0.739, "500 K": 0.765, "600 K": 0.779}}, "dielectric_response": {"method": "Perturbation theory in r²SCAN+rVV10 by our DFT code, on a shifted 2×2×2 mesh, with the ions' part from the harmonic modes at Γ. One soft mode can dominate that part in a cell.", "known_error": "These weren't themselves checked against measurements. In 356 oxide cells both constants were a median 2% above those of a method in VASP, whose static constant erred by about 25% against measured oxides. That one was 1.6 to 1.8 times too high for five of nine films with much La or Zr, and only 0.4 to 0.6 of the four highest measured constants, those of Nb₂O₅, SrTa₂O₆, LaLuO₃ and a bismuth borate.", "electronic_dielectric_constant": 4.99, "static_dielectric_constant": 22.8, "mean_born_charges_e": {"Hf": 4.39, "La": 4.1, "N": -3.26, "O": -2.65}}, "run_times": ["r²SCAN+rVV10 relaxation, perturbation theory with a field and Allen–Feldman sums in our DFT code (97 atoms): 880 s on 16 vCPUs (AMD EPYC)."]}